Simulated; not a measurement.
{"formula": "GeAt4O12", "space_group": "P-1", "property": "point defect", "of": {"defect": "F on O's site", "site": ["O", "2i", 0.2694, 0.1092, 0.5484]}, "method": {"name": "r²SCAN supercell at one k-point, searched from several starting structures in PBEsol, corrected for its size, and set against HSE06's band edges", "program": "VASP 6.6.1, with our DFT code for the band edges and the permittivity, and pydefect 0.10.1 for the correction", "known_error": "Twenty donors' levels were 0.15 eV from measured ones on average, but the seven deeper than 0.1 eV were 0.4 off and the worst 1.4; formation energies were 0.5 eV off for Schottky and Frenkel pairs, nearly all in halides, and a like calculation of neutral oxygen vacancies was 0.8 eV off."}, "notes": ["The remaining notes are on the crystal's structure and ground state.", "Nearly all the compounds of At from which the hull is built are copies of like elements' compounds, so a missing competing phase is likelier than usual.", "Spin–orbit coupling, left out unless a result names it, is strong in At. In our r²SCAN tests it raised four astatides' formation energies by 0.2 eV per At atom, lowered KAtF₄'s by as much, and narrowed the astatides' gaps by up to 0.9 eV.", "The gap in r²SCAN is typically 20 to 30% too narrow, by our tests.", "With spin–orbit coupling a gap in r²SCAN is usually too narrow, so it needn't be nearer the real one than the gap without."], "caution": "Some of these results are doubtful; see the notes after them.", "values": {"host_band_gap_eV": 3.3, "stable_charges": null, "transition_levels": [{"charges": "+1/0", "above_valence_band_eV": null, "below_conduction_band_eV": null}, {"charges": "0/-1", "above_valence_band_eV": null, "below_conduction_band_eV": null}], "formation_energy_with_fermi_level_at_valence_band_top_eV": {"+1": -1.84, "0": null, "-1": 3.25}, "formation_energy_with_fermi_level_in_mid_gap_eV": null, "growth_for_these_energies": {"chemical_potentials_from_elements_at_0_K_eV": {"F": -2.17, "O": -0.46}, "in_equilibrium_with": ["the phases into which the crystal would decompose, in its place", "elemental At", "solid At₂O₅ (structure by analogy)", "solid AtF₅ (structure by analogy)"]}, "unpaired_electrons": {"+1": 0, "0": 1, "-1": 0}}, "structure": {"cell": {"a": 5.065, "b": 6.019, "c": 8.132, "alpha": 88.39, "beta": 87.1, "gamma": 89.83}, "sites": [["Ge", "1a", 0, 0, 0], ["At", "2i", 0.0113, 0.7181, 0.3345], ["At", "2i", 0.4894, 0.7794, 0.728], ["O", "2i", 0.1593, 0.2391, 0.8773], ["O", "2i", 0.1894, 0.0426, 0.1934], ["O", "2i", 0.179, 0.5712, 0.6087], ["O", "2i", 0.2694, 0.1092, 0.5484], ["O", "2i", 0.2723, 0.8001, 0.9319], ["O", "2i", 0.3437, 0.4954, 0.2167]], "relaxed_in": "r²SCAN", "starting_structure": "a guess, made by putting other elements into another crystal's structure, with its cell estimated from like compounds, by learned potentials and a fit to DFT's volumes"}, "ground_state": {"method": "r²SCAN", "program": "our DFT code", "energy_above_hull_meV_per_atom": 58, "magnetic_order": "none"}, "notes_on_the_results": {"notes": ["Charges from +1 to −1 were calculated, in a supercell of 68 atoms whose images lie 10.1 Å apart. There, at one mean-value k-point, away from Γ, VASP relaxed 13 defect structures with PBEsol, and then, with r²SCAN, the best at each charge that the defect held. A relaxation stops, often at its first step in the second functional, once it is predicted to gain under 4 meV more in the first or 8 meV in the second, and that gain is counted. One that runs out of steps may have up to 50 meV left. The size correction (after Kumagai and Oba) uses a static permittivity of 14 to 34 by axis. Of three sites it is on the one that is lowest at a charge of +1, by 0.34 and 0.41 eV in PBEsol. Its other charges were started only there, and on another site its levels may differ. Of the six sites that O has, only three were calculated.", "Aligned by the mean electrostatic potential, HSE06's valence-band top lies 0.57 eV below r²SCAN's, and its conduction-band bottom 0.25 eV above r²SCAN's, whose gap is 2.48 eV with the supercell's settings. These values leave out spin–orbit coupling, which narrows the ground state's gap by 0.44 eV. Unless it is said below, a deep level stays put while those edges move, so its depth changes by that edge's shift.", "The charges' crossing (+1/−1) lies 2.55 eV above the valence-band top.", "At a charge of +1, it has 3 At at 2.25 to 2.73 Å, where O had 3 At at 1.98 to 2.70 Å. At a charge of −1, it has 3 At at 2.28 to 2.75 Å, where O had 3 At at 1.98 to 2.70 Å, and one O atom has moved 1.0 Å off its site. At a charge of 0 the defect has the localised electron. 43% of its orbital is on one At, with 32% in all on three O nearby. The At's 5 bonds to O, of 1.96 to 2.53 Å, lengthen by between 0.05 and 0.34 Å, and its bond to F, of 2.25 Å, lengthens by 0.14 Å. The At moves 0.40 Å relative to those neighbours.", "By these energies the crystal can't form from O₂ at 1000 K and 1 bar (−1.10 eV for O), so, of the growths that its competing phases allow, the one that needs the least of that gas is taken, whether or not it is the best. These energies put the crystal 58 meV per atom above its competing phases of other formulas, so it is taken as level with them, which narrows the chemical potentials' range or fixes them.", "The following capture's numbers are only for information, and aren't settled, since the energy of one of its two charges isn't. At a charge of 0 the defect can capture a hole from the valence-band top, which frees 2.44 eV. The atoms then move, by 7.7 amu^½ Å in mass-weighted distance, and give 1.51 eV to phonons, so the emission peaks at 0.93 eV. Of that relaxation, 0.26 eV is the correction for the cell's size, mostly for the ions' polarisation beyond it. The motion and its forces are only those within the cell. By the forces that set off that motion, the phonons' mean energy is 37 meV, and so the Huang–Rhys factor is 41. That makes the band 0.56 eV wide at half its height in the cold, and 0.71 eV at 300 K. The two states' parabolas cross 0.14 eV up, which is the classical barrier to capture without light. Any error in HSE06's gap passes into these energies.", "At a charge of 0 the electron is loosely trapped. In our tests such ones came out up to 1.1 eV deeper than in HSE06, so that charge's energy and levels aren't settled. That charge may be the lowest in mid-gap, so the energy there isn't settled.", "These numbers aren't settled, and are only for information. The charges that came out stable are +1, 0 and −1. With the Fermi level at the valence-band top, the formation energy came out at 0.60 eV at a charge of 0. A localised carrier's energy is from an orbital of the distorted cell without it, and moves with its band edge from r²SCAN to HSE06. Counted from the valence-band top, the runs put the level (+1/0) at 2.44 eV and the level (0/−1) at 2.65 eV. In mid-gap the formation energy came out at −0.19 eV.", "With the Fermi level less than 1.84 eV above the valence-band top, or less than 0.05 eV below the conduction-band bottom, its energy is below zero, so it would form until it had pushed the Fermi level back. No growth is in equilibrium with so unstable a crystal. Its own atoms' chemical potentials are on average 0.06 eV higher than those that are used, and one element's may be many times that, which would shift the formation energies, but not the levels.", "Only the nearest neighbours are listed, so longer bonds may be left out. HSE06 often makes so wide a gap too narrow, by a few tenths of an eV or, in the widest, by over 2 eV, so levels may lie further from one edge or both than is given, and one just inside the true gap may be missed. The edges' error also passes into the formation energies of charged states, and of those with a shallow or localised carrier."]}, "run_times": {"this_property": ["Our DFT code, r²SCAN single point (17 atoms, 40 k-points): 19 s on 4 vCPUs (Intel Xeon).", "Our DFT code, HSE06 single point with band energies (17 atoms, 40 k-points, bands at 2 k-points): 2.3 min on 16 vCPUs (Intel Xeon).", "Our DFT code, r²SCAN single point with band energies (17 atoms, 80 k-points, bands at 4 k-points): 17 s on 16 vCPUs (Intel Xeon).", "Our DFT code, r²SCAN DFPT Γ-point phonons, permittivity and Born charges with their ground state (17 atoms, 72 k-points, 384-point k-mesh for the field's response in a reduced basis): 45 min on 16 vCPUs (Intel Xeon).", "pydefect, finite-size charge corrections, 16 runs: 2 to 3 s each on 4 vCPUs, summing to 37 s.", "Its runs, timed or not, include those on the perfect crystal, and any on an element, but not those behind its hull of competing phases."]}}